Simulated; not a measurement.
{"formula": "C6H16N2S4W", "space_group": "P-1", "property": "effective masses", "method": {"name": "r²SCAN+rVV10 without spin–orbit coupling or phonons, as the bare bands' conductivity masses, averaged over each edge's carriers at 300 K", "program": "The DFT code and BoltzTraP2 26.3.1", "known_error": "We have no test on crystals of molecules, whose masses depend strongly on the functional, and whose real carriers often hop as small polarons."}, "notes": ["A carrier's mass is the harmonic mean over directions.", "The distance to the next band is the least at one k-point, among the states within 0.1 eV of the edge.", "Values are capped at 50 mₑ. A heavier mass is only rough, and the interpolation's noise can make it far too light.", "Coordinates of k are in the reciprocal axes of the conventional cell.", "The remaining notes are on the crystal's structure and ground state.", "In a crystal of molecules, the gap in r²SCAN+rVV10 was typically 35 to 45% narrower than by G₀W₀ in our tests."], "values": {"electron_mass_mₑ": 2.3, "electron_masses_by_direction_mₑ": {"along a": 0.99, "at 2° from c": 3.5, "normal to the ac plane": 44}, "electron_density_of_states_mass_mₑ": 3.3, "effective_density_of_conduction_states_at_300_K_per_cm3": 1.5e+20, "conduction_bottom_at": "zone-boundary point k = (0, 0.5, 0)", "distance_to_the_next_conduction_band_eV": 0.04, "hole_mass_mₑ": 2.6, "hole_masses_by_direction_mₑ": {"at 4° from a": 1.1, "at 6° from c": 4.3, "normal to the ac plane": "over 50"}, "hole_density_of_states_mass_mₑ": 4.2, "effective_density_of_valence_states_at_300_K_per_cm3": 2.1e+20, "valence_top_at": "zone-boundary point k = (0, 0.5, 0)", "distance_to_the_next_valence_band_eV": 0.02}, "structure": {"cell": {"a": 6.966, "b": 9.64, "c": 10.409, "alpha": 109, "beta": 91.93, "gamma": 106.44}, "sites": [["N", "2i", 0.1682, 0.2582, 0.003], ["N", "2i", 0.3055, 0.6813, 0.4477], ["H", "2i", 0.0903, 0.2799, 0.0864], ["H", "2i", 0.1041, 0.1036, 0.2053], ["H", "2i", 0.1273, 0.3087, 0.9375], ["H", "2i", 0.1493, 0.927, 0.1781], ["H", "2i", 0.1711, 0.6757, 0.3975], ["H", "2i", 0.2167, 0.0881, 0.839], ["H", "2i", 0.2248, 0.9047, 0.9449], ["H", "2i", 0.2299, 0.945, 0.5683], ["H", "2i", 0.3196, 0.3136, 0.039], ["H", "2i", 0.2721, 0.6512, 0.5325], ["H", "2i", 0.3234, 0.878, 0.3194], ["H", "2i", 0.3733, 0.0857, 0.0595], ["H", "2i", 0.3607, 0.598, 0.3848], ["H", "2i", 0.3775, 0.9152, 0.6921], ["H", "2i", 0.4024, 0.1699, 0.4754], ["H", "2i", 0.4723, 0.1954, 0.717], ["W", "2i", 0.2481, 0.542, 0.7779], ["C", "2i", 0.0912, 0.9923, 0.1267], ["C", "2i", 0.1328, 0.0893, 0.9258], ["C", "2i", 0.2177, 0.0159, 0.014], ["C", "2i", 0.3839, 0.9505, 0.6021], ["C", "2i", 0.4541, 0.839, 0.4878], ["C", "2i", 0.4739, 0.8858, 0.3617], ["S", "2i", 0.0409, 0.6449, 0.7079], ["S", "2i", 0.1132, 0.2888, 0.6966], ["S", "2i", 0.3058, 0.6291, 1.0022], ["S", "2i", 0.4686, 0.3883, 0.3035]], "relaxed_in": "r²SCAN+rVV10", "starting_structure": "a measured one from the Crystallography Open Database"}, "ground_state": {"method": "r²SCAN+rVV10", "program": "dft", "energy_above_hull_meV_per_atom": 43, "magnetic_order": "none"}, "notes_on_the_results": {"notes": ["Holes, whose edge lies at the zone-boundary point k = (0, 0.5, 0): 1.08 mₑ at 4° from a, 4.29 at 6° from c and 600 normal to the ac plane, with a harmonic mean of 2.59. Their density-of-states mass, with all bands and valleys, is 4.15 mₑ. At the edge's own wavevector, the next band lies 0.20 eV lower. Among the states within 0.1 eV of the edge, that vertical distance falls to about 0.02 eV."]}, "run_times": {"this_property": ["r²SCAN+rVV10 single point with band energies, 5 runs (58 atoms, 24 k-points): from 28 s (bands at 283 k-points) to 2.2 min (bands at 320 k-points) on 16 vCPUs, summing to 4.7 min.", "BoltzTraP2, band interpolation and Boltzmann transport (58 atoms, 10 bands, 577 irreducible k-points): 8 s on 4 vCPUs (AMD EPYC).", "Together these used 75 vCPU-minutes."]}}